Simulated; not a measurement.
{"formula": "SrFe5As3", "space_group": "Cmcm", "property": "Bader charges", "method": {"name": "r²SCAN, with Bader's analysis of the density", "program": "our DFT code", "known_error": "In our tests on over 100 crystals, our DFT code's and VASP's mean charges of an element differed by 0.01 e in the median, and by about 0.3 e at most, in perchlorates, where our DFT code's match a calculation with all the electrons."}, "notes": ["A Bader charge is not an oxidation state: in a salt it's usually smaller, and in an alloy it also counts how the atoms share the space.", "Our own script averages the atoms' charges, and gives any maximum of the density on a bond between two like atoms of a non-metal or metalloid to those atoms.", "Electrons between the atoms, as in an electride, count as an atom's unless the density has a maximum there.", "The remaining notes are on the crystal's structure and ground state.", "r²SCAN puts the magnetic metals Cr, Fe and Co too low in energy beside many of their compounds, so one that has been made can seem unstable, most of all where that element is among its competing phases.", "r²SCAN can give a metal moments that are too large, or that the real one lacks, and can choose the wrong order."], "values": {"mean_charges_e": {"Sr": 1.4, "Fe": 0.38, "As": -1.1}, "mean_basin_volumes_Å3": {"Sr": 18.6, "Fe": 12.7, "As": 22.6}}, "structure": {"cell": {"a": 3.76, "b": 12.524, "c": 12.72}, "sites": [["Sr", "4c", 0, 0.1618, 0.25], ["Fe", "4a", 0, 0, 0], ["Fe", "8f", 0, 0.1832, 0.5658], ["Fe", "8f", 0, 0.4368, 0.1343], ["As", "4c", 0, 0.8811, 0.25], ["As", "8f", 0, 0.3759, 0.5576]], "relaxed_in": "r²SCAN", "starting_structure": "a calculated one from the Open Quantum Materials Database"}, "ground_state": {"method": "r²SCAN", "program": "our DFT code", "energy_above_hull_meV_per_atom": 62, "magnetic_order": "antiferromagnetic"}, "run_times": {"this_property": ["Our DFT code, r²SCAN single point with Bader charges (36 atoms, 162 k-points, spin-polarised): 3.0 min on 16 vCPUs (Intel Xeon)."]}}